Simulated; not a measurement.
{"formula": "Ni3O4", "space_group": "Cmmm", "property": "phonon spectrum", "method": {"name": "harmonic phonons by finite displacements in r²SCAN+U", "program": "The DFT code for the forces and phonopy 4.13 for the interpolation, with our own scripts for the force constants and sums", "known_error": "In our tests of r²SCAN on magnetic insulators, mostly with a U, the highest optical frequency at Γ, without any longitudinal shift, was typically 1% from the measured one and at worst 35% (17 crystals), and the entropy, which lacks the spins' part, up to 22% too low (4)."}, "notes": ["The force constants are from frozen waves at 8 distinct wavevectors, on a superlattice that is at least 11 Å across.", "The LO–TO splitting is from Born charges and ε∞ found by perturbation theory with PBEsol+U, on the crystal as relaxed in PBEsol+U, with a U of 6.2 eV on Ni, so the longitudinal modes and the highest frequency are less sure than the rest.", "The optical frequencies at Γ are without the shift of the longitudinal modes.", "The sums over the modes are given whether or not the crystal survives to each temperature, and leave out anharmonicity, thermal expansion and the spins' part.", "An instability between the calculated wavevectors could be missed, as could a weak one to a uniform strain.", "The Debye temperature is that of a Debye spectrum with the same mean frequency, and can lie far from the usual one, which rests on the sound waves.", "The dispersion's lines are in the reciprocal axes of the conventional cell, and run from Γ up to the wave that doubles the primitive cell. A point with * is interpolated, which is least sure for the lowest branches, and can make a real mode imaginary. At ζ = 0 the longitudinal modes have their shift for that direction.", "Wavevectors q are in the reciprocal axes of the conventional cell. After ≡ comes the shortest equivalent one.", "The remaining notes are on the crystal's structure and ground state.", "In our tests on oxides of divalent Mn or Ni, the gap in r²SCAN with a U was mostly too narrow, by up to 1.8 eV.", "r²SCAN+U can choose the wrong magnetic order, or give one to a crystal that really has none."], "structure": {"cell": {"a": 5.943, "b": 8.2, "c": 2.847}, "sites": [["Ni", "2a", 0, 0, 0], ["Ni", "4f", 0.25, 0.25, 0.5], ["O", "4h", 0.2067, 0, 0.5], ["O", "4i", 0, 0.2271, 0]], "relaxed_in": "r²SCAN+U (U = 2.4 eV on Ni)", "starting_structure": "a calculated one from the Materials Project"}, "values": {"has_imaginary_modes": false, "highest_frequency_cm-1": 663, "optical_frequencies_at_gamma_cm-1": [176, 208, 229, 253, 287, 346, 356, 391, 478, 481, 492, 514, 537, 546, 581, 592, 611, 638], "highest_longitudinal_frequency_at_gamma_cm-1": 661, "frequencies_at_zone_boundary_cm-1": {"q = (1, 0, 0) ≡ (0, 1, 0)": [80, 140, 166, 188, 204, 218, 235, 238, 329, 385, 433, 443, 505, 519, 524, 529, 532, 562, 591, 636, 640], "q = (1/2, 1/2, 0)": [89, 106, 170, 171, 172, 223, 238, 274, 318, 380, 419, 456, 499, 506, 532, 536, 538, 584, 592, 610, 663], "q = (1, 0, 1/2)": [148, 199, 202, 235, 250, 256, 325, 325, 374, 384, 415, 459, 494, 510, 516, 535, 547, 572, 595, 595, 601], "q = (0, 0, 1/2)": [165, 171, 238, 259, 261, 281, 291, 300, 402, 418, 441, 472, 473, 510, 526, 531, 553, 556, 567, 582, 604], "q = (1/2, 1/2, 1/2)": [173, 178, 221, 243, 256, 268, 300, 320, 398, 408, 433, 468, 477, 507, 512, 530, 556, 569, 580, 594, 595]}, "dispersion_cm-1": {"(ζ, 0, 0)": {"ζ = 0": [0, 0, 0, 178, 208, 229, 253, 309, 346, 356, 391, 478, 492, 514, 534, 537, 546, 581, 592, 611, 656], "ζ = 1/4*": [52, 57, 86, 185, 197, 228, 235, 308, 334, 363, 400, 469, 495, 519, 535, 537, 542, 571, 591, 618, 655], "ζ = 1/2*": [102, 109, 151, 172, 193, 205, 222, 307, 308, 375, 418, 453, 500, 532, 533, 534, 540, 553, 590, 627, 651], "ζ = 3/4*": [112, 144, 149, 182, 184, 213, 227, 272, 319, 383, 436, 438, 503, 524, 530, 534, 536, 552, 591, 634, 645], "ζ = 1": [80, 140, 166, 188, 204, 218, 235, 238, 329, 385, 433, 443, 505, 519, 524, 529, 532, 562, 591, 636, 640]}, "(0, ζ, 0)": {"ζ = 0": [0, 0, 0, 176, 208, 229, 253, 287, 356, 384, 391, 478, 481, 492, 514, 537, 549, 581, 592, 638, 661], "ζ = 1/4*": [42, 45, 69, 169, 207, 223, 254, 280, 362, 376, 396, 475, 482, 494, 520, 536, 547, 579, 592, 638, 658], "ζ = 1/2*": [74, 86, 137, 160, 206, 206, 255, 262, 357, 374, 408, 467, 488, 499, 528, 533, 547, 571, 593, 639, 650], "ζ = 3/4*": [82, 120, 171, 183, 196, 205, 237, 253, 338, 382, 422, 454, 503, 504, 523, 530, 553, 557, 592, 640, 641], "ζ = 1": [80, 140, 166, 188, 204, 218, 235, 238, 329, 385, 433, 443, 505, 519, 524, 529, 532, 562, 591, 636, 640]}, "(0, 0, ζ)": {"ζ = 0": [0, 0, 0, 176, 208, 239, 253, 287, 346, 356, 391, 481, 486, 492, 514, 546, 581, 592, 611, 638, 639], "ζ = 1/8*": [55, 57, 112, 178, 212, 250, 262, 284, 338, 371, 407, 473, 500, 502, 517, 542, 574, 590, 609, 617, 639], "ζ = 1/4*": [111, 118, 191, 207, 223, 246, 284, 314, 323, 406, 429, 457, 513, 522, 531, 538, 557, 568, 587, 600, 631], "ζ = 3/8*": [151, 161, 227, 234, 250, 275, 287, 305, 370, 426, 441, 446, 499, 530, 531, 532, 547, 547, 579, 588, 611], "ζ = 1/2": [165, 171, 238, 259, 261, 281, 291, 300, 402, 418, 441, 472, 473, 510, 526, 531, 553, 556, 567, 582, 604]}}, "density_of_states": {"bin_width_cm-1": 40, "percent_of_modes": [0, 1, 2, 5, 7, 9, 8, 6, 2, 4, 6, 4, 11, 14, 12, 6, 1]}, "mean_frequency_cm-1": 397, "mean_frequency_by_element_cm-1": {"Ni": 281, "O": 485}, "debye_temperature_of_the_mean_frequency_K": 762, "widest_gap_cm-1": 0, "zero_point_energy_meV_per_atom": 73.9, "vibrational_free_energy_meV_per_atom": {"50 K": 74, "100 K": 73, "200 K": 67, "298 K": 55, "600 K": -18, "1000 K": -169}, "vibrational_entropy_J_per_K_mol_atoms": {"50 K": 0.5, "100 K": 2.6, "200 K": 9.0, "298 K": 15.4, "600 K": 30.0, "1000 K": 42.1}, "isochoric_heat_capacity_J_per_K_mol_atoms": {"50 K": 1.3, "100 K": 5.5, "200 K": 13.5, "298 K": 18.2, "600 K": 22.9, "1000 K": 24.2}, "isochoric_specific_heat_at_298_K_J_per_g_K": 0.53, "mean_on_site_force_constant_N_per_m": {"Ni": 342, "O": 234}, "rms_displacement_along_one_axis_at_298_K_Å": {"Ni": 0.059, "O": 0.066}, "rms_displacement_along_one_axis_at_0_K_Å": {"Ni": 0.036, "O": 0.05}, "rms_displacement_by_axis_at_298_K_Å": {"Ni": {"a": 0.061, "b": 0.061, "c": 0.055}, "O": {"a": 0.068, "b": 0.065, "c": 0.064}}}, "ground_state": {"method": "r²SCAN+U", "program": "dft", "energy_above_hull_meV_per_atom": 10, "magnetic_order": "antiferromagnetic"}, "notes_on_the_results": {"notes": ["The zone's boundary is listed only where a wave doubles the cell. The softest mode there has 82% of its kinetic energy on Ni and 18% on O. Ni moves furthest.", "The spectrum has no gap wider than 6 cm⁻¹.", "The forces are those of its calculated antiferromagnetic order at 0 K."]}, "run_times": {"this_property": ["r²SCAN+U single point (14 atoms, 6×6×6 k-mesh, spin-polarised): 34 s on 4 vCPUs (AMD EPYC).", "r²SCAN+U single point, 49 runs (spin-polarised): from 21 s (14 atoms, 6×6×6 k-mesh) to 79 s (28 atoms, 108 k-points) on 16 vCPUs, summing to 40 min.", "PBEsol+U single point, 2 runs (14 atoms, spin-polarised): 10 s (4×4×4 k-mesh) and 20 s (300 k-points) on 4 vCPUs (AMD EPYC).", "PBEsol+U relaxation (14 atoms, 4×4×4 k-mesh, spin-polarised, 5 steps): 14 s on 4 vCPUs (AMD EPYC).", "PBEsol+U single point with band energies (14 atoms, 300 k-points, bands at 73 k-points, spin-polarised): 10 s on 16 vCPUs (AMD EPYC).", "PBEsol+U single point with band energies (14 atoms, 300 k-points, bands at 9 k-points, spin-polarised): 20 s on 4 vCPUs (AMD EPYC).", "PBEsol+U DFPT permittivity and Born charges with their ground state (14 atoms, 192 k-points, 384-point k-mesh for the field's response in a reduced basis, spin-polarised): 4.5 min on 16 vCPUs (AMD EPYC).", "phonopy, phonon spectrum and thermal properties from given force constants (7 atoms): 2 s on 4 vCPUs (AMD EPYC).", "phonopy, phonon density of states from given force constants (7 atoms): 2 s on 4 vCPUs (AMD EPYC).", "phonopy, phonon dispersion from given force constants (7 atoms): 1 s on 4 vCPUs (AMD EPYC).", "Together these used 12 vCPU-hours."]}}